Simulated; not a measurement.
{"formula": "C14H16N10O8S2", "space_group": "P-1", "property": "refractive index and optical absorption", "method": {"name": "r²SCAN+rVV10 by independent particles, moved to HSE06's gap, without excitons, local fields, phonons or spin–orbit coupling", "program": "dft", "known_error": "In our tests on three crystals of molecules or rare-gas atoms the refractive index was 6 to 9% too high, partly because their relaxed cells are denser than the measured ones."}, "notes": ["Local fields, which are strong in a molecule or a molecular ion, would lower the index most along its bonds, and can halve the birefringence, though they hardly changed a carbonate's.", "The onsets rest on HSE06's gap, which is too narrow in such crystals, and leave out excitons, which lower a real edge and so take back much of that error, or reverse it. In our two tests, that gap lay 0.3 and 0.4 eV above the measured edge of absorption.", "Coordinates of k are in the reciprocal axes of the conventional cell.", "The remaining notes are on the crystal's structure and ground state.", "In a crystal of molecules, the gap in r²SCAN+rVV10 was typically 35 to 45% narrower than by G₀W₀ in our tests."], "structure": {"cell": {"a": 6.478, "b": 8.41, "c": 10.313, "alpha": 68.14, "beta": 87.49, "gamma": 83.88}, "sites": [["C", "2i", 0.0045, 0.0261, 0.2189], ["C", "2i", 0.0242, 0.9064, 0.3587], ["C", "2i", 0.1512, 0.9364, 0.8866], ["C", "2i", 0.208, 0.4925, 0.8775], ["C", "2i", 0.214, 0.927, 0.405], ["C", "2i", 0.4124, 0.9618, 0.9889], ["C", "2i", 0.4531, 0.4963, 0.6577], ["H", "2i", 0.0846, 0.5342, 0.8], ["H", "2i", 0.1718, 0.5429, 0.9599], ["H", "2i", 0.2353, 0.3527, 0.9231], ["H", "2i", 0.2873, 0.8664, 0.5064], ["H", "2i", 0.3068, 0.5388, 0.601], ["H", "2i", 0.4291, 0.1109, 0.2947], ["H", "2i", 0.4172, 0.4491, 0.4087], ["H", "2i", 0.4802, 0.3566, 0.7032], ["O", "2i", 0.0536, 0.3151, 0.4437], ["O", "2i", 0.3005, 0.0432, 0.8711], ["O", "2i", 0.3036, 0.1731, 0.5869], ["O", "2i", 0.3839, 0.7713, 0.7227], ["N", "2i", 0.1197, 0.2013, 0.553], ["N", "2i", 0.1722, 0.1124, 0.1842], ["N", "2i", 0.168, 0.804, 0.0042], ["N", "2i", 0.2932, 0.0509, 0.298], ["N", "2i", 0.3402, 0.82, 0.0701], ["S", "2i", 0.4419, 0.5775, 0.7954]], "relaxed_in": "r²SCAN+rVV10", "starting_structure": "a measured one from the Crystallography Open Database"}, "values": {"refractive_index_at_long_wavelengths": 1.77, "electronic_permittivity": 3.12, "refractive_index_at_589_nm": 1.82, "refractive_index_at_589_nm_by_polarisation": {"at 40° from b": 1.55, "at 54° from c": 1.88, "at 26° from a": 2.02}, "birefringence_at_long_wavelengths": 0.393, "birefringence_at_589_nm": 0.471, "abbe_number": 15, "onset_of_direct_absorption_at_1_per_μm_eV": 3.3, "onset_above_band_gap_eV": 0.18, "onset_of_direct_absorption_at_10_per_μm_eV": 3.62, "direct_absorption_at_589_nm_per_μm": 0, "efficiency_of_an_ideal_solar_cell_0.5_μm_thick_by_direct_absorption_percent": 2.1}, "ground_state": {"method": "r²SCAN+rVV10", "program": "dft", "energy_above_hull_meV_per_atom": 431, "magnetic_order": "none"}, "notes_on_the_results": {"notes": ["Every transition is moved up by 1.07 eV, which makes the least direct gap 3.27 eV, as in HSE06. The band gap in HSE06 is 3.12 eV, and without phonons nothing is absorbed between the two.", "The transition across r²SCAN+rVV10's least direct gap, at the zone-boundary point k = (0, 0.5, 0), is weak: its Kane energy 2|p|²/m is 0.04 eV, as a mean over polarisations. The first transition at that point whose mean Kane energy is 1 eV or more lies 1.54 eV higher.", "Some polarisation reaches 1 per μm at 3.27 eV, and at 4.22 eV all of them do, a spread of 0.94 eV. The first polarisation lies at 41° from a and the last at 46° from c, 90° apart. In between, the strongest absorption falls back to 1.9 per μm, at 4.13 eV.", "Up to 10 eV, the mean ε₂, smoothed by 0.1 eV, has 5 peaks, of which the lowest in energy and the most prominent are 1.5 at 3.8 eV, 2.7 at 4.5 eV, 2.2 at 5.8 eV and 2.2 at 7.7 eV.", "Sunlight (AM1.5G) offers 1.3 mA/cm² above the band gap of 3.12 eV, of which a film 500 nm thick on a mirror, with no reflection at its front, absorbs 0.8 by direct transitions. With only the radiative loss of a perfect absorber with that gap, a film's efficiency would be 2.1%."]}, "run_times": {"this_property": ["HSE06 single point with band energies (50 atoms, 24 k-points, bands at 4 k-points): 30 s on 32 vCPUs (AMD EPYC).", "r²SCAN+rVV10 single point with independent-particle optics (50 atoms, 45 k-points, 215 bands, k·p interpolation between the k-points): 47 s on 16 vCPUs (AMD EPYC).", "r²SCAN+rVV10 single point with independent-particle optics (50 atoms, 45 k-points, 1 k-point for the optics, 66 empty bands): 37 s on 16 vCPUs (AMD EPYC).", "Together these used 38 vCPU-minutes."]}}